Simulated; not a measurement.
{"formula": "Ba4AsH5", "space_group": "C2/m", "property": "spin–orbit splittings at the band edges", "method": {"name": "r²SCAN with spin–orbit coupling", "program": "dft", "known_error": "In our tests on 11 semiconductors with no atom heavier than tellurium, r²SCAN's split-off energies were typically 5% under the measured ones (in Carrier and Wei, arXiv:cond-mat/0403409), while its gaps are usually too narrow, and its spin splittings have had only one test against measurement (Sakano et al., arXiv:1205.3005)."}, "notes": ["The bands, and so the gap, were made self-consistent with spin–orbit coupling, with no atom moved.", "The crystal has an inversion, which with time reversal keeps every level twofold, so no band's spins are split.", "Coordinates of k are in the reciprocal axes of the conventional cell.", "The remaining notes are on the crystal's structure and ground state.", "The gap in r²SCAN+rVV10 is typically 20 to 30% too narrow, by our tests."], "values": {"r²SCAN_gap_without_the_coupling_eV": 1.48, "r²SCAN_gap_with_the_coupling_eV": 1.47, "valence_top_at": "zone-boundary point k = (1, 0, −0.5)", "conduction_bottom_at": "zone-boundary point k = (0.5, 0.5, −0.5)", "valence_spin_splitting_meV": 0, "valence_spin_splitting_coefficient_α_eV_Å": 0, "conduction_spin_splitting_meV": 0, "conduction_spin_splitting_coefficient_α_eV_Å": 0}, "structure": {"cell": {"a": 14.815, "b": 4.462, "c": 7.666, "beta": 103.27}, "sites": [["Ba", "4i", 0.1481, 0, 0.3639], ["Ba", "4i", 0.3825, 0, 0.158], ["As", "2a", 0, 0, 0], ["H", "2c", 0, 0, 0.5], ["H", "4i", 0.2529, 0, 0.8096], ["H", "4i", 0.3335, 0, 0.4649]], "relaxed_in": "r²SCAN+rVV10", "starting_structure": "a calculated one from the Alexandria database"}, "ground_state": {"method": "r²SCAN+rVV10", "program": "dft", "energy_above_hull_meV_per_atom": 80, "magnetic_order": "none"}, "notes_on_the_results": {"notes": ["Without the coupling, neither edge is a threefold level that lies clear of the other bands, so no split-off energy is given."]}, "run_times": {"this_property": ["r²SCAN single point, 2 runs (10 atoms): 8 s (36 k-points) and 15 s (160 k-points) on 4 vCPUs (Intel Xeon).", "r²SCAN single point with band energies (10 atoms, 36 k-points, bands at 101 k-points): 3 s on 16 vCPUs (AMD EPYC).", "r²SCAN single point with band energies (10 atoms, 36 k-points, bands at 69 k-points): 16 s on 4 vCPUs (Intel Xeon).", "r²SCAN+SOC single point with band energies (10 atoms, 36 k-points, with a search for the band edges over many further k-points): 15 s on 16 vCPUs (Intel Xeon).", "Together these used 7.4 vCPU-minutes."]}}